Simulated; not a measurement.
{"film": "amorphous Ga–Zn oxide (Ga:Zn = 2:1)", "defect": "one added H", "method": "Plane-wave PAW DFT in VASP 6.6.1, with the potentials In_d, Ga_d_GW, Zn, O and H, at 450 eV, in a periodic amorphous cell of about 72 metal atoms, made self-consistent at the one k-point (¼, ¼, ¼). Each run begins with a rough one in PBEsol, which in a charged cell gives a BRMIX warning, as it starts from neutral atoms. Every run is a single point at a structure that r²SCAN relaxed in our DFT code, in a cell that a learned potential had quenched. A defect's structure is a minimum from a search about one site. It needn't be the lowest there, nor its charge the stable one. The cell has one defect for about 100 O, and a uniform background cancels any charge. Its O are matched to the perfect film's by the least movement, which also names any vacant site, and a distance from the defect is from the nearest of that site and its H. r²SCAN and LAK are meta-GGAs, and HSE06 is a screened hybrid. A shift is a core electron's binding energy, as XPS sees it, less its element's mean in the perfect cell. An initial-state shift has no hole, and is that of the depth of r²SCAN's 1s level, for the metals too. A shift with the hole comes from the cost in total energy of taking an electron from one atom's O 1s, In 3d, Ga 2p or Zn 2p shell and out of the cell, while the valence electrons relax, without spin, and the atoms and the other core electrons are held. That cost less the 1s level's depth is set against its mean over eight O, or two atoms of that metal, drawn at random from the perfect cell, and the difference is added to the initial-state shift. A defect's cell is aligned with the perfect one on the levels of the half of the atoms that lie furthest from the defect. The atoms described are any hydroxyl's O, the nearest metal to any H on metal and, where electrons are trapped, the nearby metal or pair of metals whose spheres gain most s electrons in r²SCAN. Beside an H, those must also match the metals that hold the electrons in our DFT code. If that leaves no O or no metal, the most changed one is added, which is that within 4 Å whose 1s level the defect moves most, up or down. In, Ga and Zn count as bonded to O within 2.65, 2.35 and 2.5 Å, and to H within 2.45, 2.2 and 2.25, and H to O within 1.3.", "film's_making": "The film is modelled by 8 cubic, periodic and stoichiometric cells of 168 atoms, with no surface and no hydrogen of their own. A learned potential cooled each from a melt, at 10 K/ps from 1,900 to 700 K, at no pressure. r²SCAN relaxed the cells to zero pressure, though a cube keeps a shear stress of about 1 GPa, and aged them: it put a vacancy (neutral, and +2) or a proton at each O, or a hydride beside each metal atom, relaxed, undid that and relaxed again, and kept any form that was over 0.04 eV lower with no O–O or metal–metal bond. A wider search can still find lower ones. A sputtered or ALD film isn't made so, and its structure may differ.", "known_errors": "An initial-state shift can have the wrong sign beside a defect: in our first 450 or so defects, r²SCAN's hole added 0.4 to 1.0 eV at a hydroxyl, and took 0.3 to 1.0 eV from a metal with trapped electrons, 0.2 ± 0.1 from a hydride's metal and 0.1 ± 0.2 from an O beside a vacancy. Beside a charged defect that was alone, with no free carriers, the shifts would be roughly 0.2 eV higher for each positive charge and lower for each negative one, which can be 100% of them, and that isn't added. The few drawn atoms leave the zero of the shifts with a hole unsure by about 0.04 eV, or 8% of a shift of 0.5 eV. In five defects' cells, a cutoff of 600 eV or four k-points moved r²SCAN's shifts by at most 0.01 eV, or 2% of their mean size. Between gases, such shifts were within about 5% of those of PySCF with all electrons, though each metal had only two or three gases. No larger cell was tried, and no second code has repeated a film.", "lab_check": "Against hydroxyls' measured O 1s shifts in eight crystalline hydroxides and oxyhydroxides, r²SCAN's were 14% (0.16 eV) off on average, mostly too small, which passes our bar of 25%. LAK's and HSE06's were 12% off. In amorphous InGaZnO₄, ZnGa₂O₄ and ZnAl₂O₄, seven separations of O 1s from a metal's line, less the same in that metal's own oxide, were 92% (0.23 eV) off in r²SCAN, which misses that bar, though the sources themselves scatter by 0.1 to 0.3 eV. The shifts of metal–metal bonds in GaSe and InSe had the right sign and were 33% too small, but are too few for a test. No shift at a vacancy or a hydride was checked.", "series": "XPS shifts: added H atoms in amorphous Ga–Zn oxide (Ga:Zn = 2:1)", "cell": {"name": "cell 3, site 101", "atoms_with_no_defect": "Ga48 Zn24 O96", "side_Å": 12.69, "film's_density_g/cm³": 5.08}, "charge": "−1", "hydrogen_is": "H on metal", "atoms_within_4_Å_of_the_defect_or_described_below,_by_their_numbers_in_this_cell,_xyz_in_Å": "H 168: 0.00 0.00 0.00; Ga 20: -0.93 -1.20 -0.35; Ga 7: 0.94 0.73 1.65; O 109: 0.48 1.67 -1.59; O 87: 0.30 -0.89 2.25; Ga 0: -0.75 2.37 -0.45; O 73: 2.40 0.79 0.49; O 101: 0.12 2.35 1.21; O 160: -1.56 -0.79 -2.04; O 90: 0.15 -2.81 -0.09; O 80: -2.36 -1.38 0.80; O 106: -2.44 1.57 -0.68; Ga 15: 2.24 1.88 -1.02; Zn 50: -1.63 -1.43 2.62; O 118: 2.92 -1.46 -1.14; Ga 40: 1.63 -2.76 -1.36; Ga 23: -2.58 0.73 -2.36; Ga 36: 3.56 -0.65 0.57; Ga 27: 1.08 -2.75 2.20; Zn 56: -0.49 -1.25 -3.57; O 158: 2.86 -2.02 1.60; O 95: 1.53 1.03 3.38; Zn 63: 0.23 1.69 -3.52", "about_this_form": ["This form came from a search for H on metal, which usually isn't the lowest at this charge: in r²SCAN a hydroxyl beside a metal–metal bond is often lower."], "atoms": [{"line": "O 1s of atom 95", "is": "the most changed O within 4 Å", "neighbours_(and_how_many_O_each_metal_has)": "Ga at 1.85 Å (4 O), Ga at 1.87 Å (5 O), Zn at 1.98 Å (4 O)", "from_the_defect_Å": 3.85, "in_the_perfect_film": "Ga at 1.80 Å (4 O), Ga at 1.81 Å (4 O), Zn at 2.01 Å (4 O)", "moved_from_there_Å": 0.36, "initial-state_shift_in_r²SCAN_eV": -0.33, "of_which_the_change_from_the_perfect_film_eV": -0.54, "shift_with_the_hole_eV": {"r²SCAN": -0.34, "LAK": -0.36, "HSE06": -0.34}}, {"line": "Ga 2p of atom 20", "is": "the nearest metal to an H on metal", "neighbours": "O at 1.84, 1.85 and 1.97 Å; H at 1.56 Å; nearest metal Zn at 3.06 Å", "from_the_defect_Å": 1.56, "in_the_perfect_film": "O at 1.83, 1.84, 1.87 and 1.94 Å; nearest metal Zn at 2.83 Å", "moved_from_there_Å": 0.21, "initial-state_shift_in_r²SCAN_eV": 0.43, "of_which_the_change_from_the_perfect_film_eV": -0.19, "shift_with_the_hole_eV": {"r²SCAN": 0.25, "LAK": 0.27, "HSE06": 0.23}}], "other_atoms_within_4_Å": {"columns": "the atom (and its neighbours), its distance from the defect in Å, its initial-state shift in r²SCAN, and the change in that from the perfect film, in eV", "rows": ["Ga 7 (4 O and 1 H, was 4 O) 2.04 0.29 0.13", "O 109 (Ga2Zn) 2.35 -0.14 -0.19", "O 87 (Ga3Zn, was Ga2Zn) 2.44 0.05 -0.40", "Ga 0 (4 O) 2.53 0.61 0.00", "O 73 (Ga3) 2.57 0.61 -0.07", "O 101 (Ga3) 2.65 0.66 0.00", "O 160 (Ga2Zn) 2.69 0.16 -0.32", "O 90 (Ga3) 2.82 1.01 -0.06", "O 80 (Ga2Zn) 2.85 0.17 0.17", "O 106 (Ga3) 2.98 0.82 0.00", "Ga 15 (4 O) 3.10 0.07 -0.01", "Zn 50 (4 O) 3.40 0.08 -0.28", "O 118 (Ga2Zn2) 3.46 -0.23 0.03", "Ga 40 (4 O) 3.49 0.13 0.01", "Ga 23 (4 O) 3.57 0.14 -0.10", "Ga 36 (5 O) 3.66 0.01 -0.06", "Ga 27 (5 O, was 4 O) 3.68 0.05 -0.52", "Zn 56 (4 O) 3.82 -0.18 -0.08", "O 158 (Ga3) 3.85 0.11 -0.30", "Zn 63 (4 O) 3.91 -0.27 -0.06"]}, "initial-state_shifts_in_r²SCAN_of_the_cell's_96_O": {"mean_change_from_the_perfect_film_of_the_11_within_4_Å_eV": -0.15, "greatest_eV": {"here": 1.01, "at_the_same_sites_in_the_perfect_film": 1.07}, "number_over_+0.8_eV": {"here": 4, "at_the_same_sites_in_the_perfect_film": 4}}, "rough_addition_to_the_shifts_beside_the_defect_if_it_were_alone,_with_no_background_or_free_carriers,_as_a_point_charge_in_the_film's_calculated_static_permittivity_eV": -0.25, "mean_seconds_for_one_hole_on_16_vCPUs,_with_the_last_two_starting_from_r²SCAN's_orbitals": {"the start in PBEsol": 252, "r²SCAN": 284, "LAK": 315, "HSE06": 2780}, "run_times": ["r²SCAN ground state, with core levels and field gradients, in VASP, 2 runs (168 to 169 atoms): 478 to 660 s each on 16 vCPUs (Intel Xeon).", "single points with a core hole in r²SCAN, then LAK, then HSE06, in VASP, 2 runs (169 atoms): 3,403 to 3,865 s each on 16 vCPUs (AMD EPYC, Intel Xeon).", "LAK ground state, with core levels and field gradients, in VASP (169 atoms): 401 s on 16 vCPUs (Intel Xeon).", "HSE06 ground state, with core levels and field gradients, in VASP (169 atoms): 4,507 s on 16 vCPUs (AMD EPYC)."]}